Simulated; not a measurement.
{"formula": "KBiZn4O7", "space_group": "P6_3mc", "property": "electric field gradients and quadrupole couplings", "method": {"name": "r²SCAN", "program": "dft", "known_error": "In our tests on 74 crystals, 83 quadrupole couplings of various elements lay typically 10% from the measured ones, and within 25% four times in five, though small ones can be far off."}, "notes": ["The gradients are for atoms at rest. Vzz is the tensor's principal value of largest size. A coupling is the size of eQVzz/h, for the isotope's tabulated quadrupole moment Q (Stone, IAEA, INDC(NDS)-0833, 2021, and for Bi arXiv:2503.19488). A site's number counts its element's sites in the structure's order. The gradients are calculated with harder PAW data than usual, which can change the gradients at elements other than Bi by about a tenth.", "Spin–orbit coupling is left out, which can move the gradients at and beside Bi. In our tests it moved some heavy elements' by next to nothing, and Bi's in Bi₂Se₃ by over half.", "The remaining notes are on the crystal's structure and ground state.", "The gap of an oxide of Zn, Cd, In or tetravalent Sn in r²SCAN is often half the real one."], "caution": "Some of these results are doubtful; see the notes after them.", "values": {"sites": {"K": {"Vzz_1e21_V_per_m2": 0.013, "asymmetry": 0.0, "isotope": "39K", "quadrupole_coupling_size_MHz": 0.019, "highest_NQR_line_MHz": 0.01}, "Bi": {"Vzz_1e21_V_per_m2": 1.1, "asymmetry": 0.0, "Vzz_axis": "along c", "isotope": "209Bi", "quadrupole_coupling_size_MHz": 11.2, "highest_NQR_line_MHz": 1.87}, "Zn1": {"Vzz_1e21_V_per_m2": 0.98, "asymmetry": 0.0, "isotope": "67Zn", "quadrupole_coupling_size_MHz": 2.89, "highest_NQR_line_MHz": 0.867}, "Zn2": {"Vzz_1e21_V_per_m2": 1.7, "asymmetry": 0.56, "isotope": "67Zn", "quadrupole_coupling_size_MHz": 5.01, "highest_NQR_line_MHz": 1.43}, "O1": {"Vzz_1e21_V_per_m2": 0.48, "asymmetry": 0.0, "isotope": "17O", "quadrupole_coupling_size_MHz": 0.295, "highest_NQR_line_MHz": 0.089}, "O2": {"Vzz_1e21_V_per_m2": 9.62, "asymmetry": 0.97, "isotope": "17O", "quadrupole_coupling_size_MHz": 5.96, "highest_NQR_line_MHz": 1.58}, "O3": {"Vzz_1e21_V_per_m2": 10.6, "asymmetry": 0.72, "isotope": "17O", "quadrupole_coupling_size_MHz": 6.53, "highest_NQR_line_MHz": 1.81}}}, "structure": {"cell": {"a": 6.246, "c": 10.159}, "sites": [["K", "2b", "1/3", "2/3", 0], ["Bi", "2b", "1/3", "2/3", 0.3742], ["Zn", "2a", 0, 0, 0.4322], ["Zn", "6c", 0.1706, 0.8294, 0.6863], ["O", "2a", 0, 0, 0.241], ["O", "6c", 0.1719, 0.8281, 0.4947], ["O", "6c", 0.4946, 0.5054, 0.2546]], "relaxed_in": "r²SCAN", "starting_structure": "a guess, made by putting other elements into another crystal's structure, and relaxing or resizing it with learned potentials"}, "ground_state": {"method": "r²SCAN", "program": "dft", "energy_above_hull_meV_per_atom": 0, "magnetic_order": "none"}, "notes_on_the_results": {"notes": ["By Löwdin's projections, Bi's p orbital along the axis of Vzz holds 0.56 electrons, and the two across it 0.56 each on average. These counts move charge from anions to cations, so they compare only between sites with like neighbours, and to about 0.03 electron. In our tests an imbalance of under 0.2 electron followed the gradient poorly.", "Where the asymmetry is near 1, Vzz's sign and axis say little."]}, "run_times": {"this_property": ["r²SCAN single point with electric field gradients (26 atoms, 144 k-points, 800 eV cutoff): 3.0 min on 4 vCPUs (Intel Xeon).", "r²SCAN single point (26 atoms, 144 k-points): 90 s on 4 vCPUs (Intel Xeon).", "Together these used 18 vCPU-minutes."]}}